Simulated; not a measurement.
{"material": "amorphous Hf₀.₉La₀.₁O₁.₉₅ on GaN", "family": "amorphous insulators on GaN and silicon carbide", "design": {"channel": "GaN", "host": "Hf", "guest": "La", "share": 0.1, "nitrogen": 0}, "what": "one cell of amorphous Hf₀.₉La₀.₁O₁.₉₅", "formula": "Hf32La4O70", "method": "Quenched from the melt with the learned potential PET-MAD, which also gave the vibrations, and relaxed with its cell in r²SCAN (our DFT code). The gap with vibrations is from one snapshot, so its difference from the gap at rest is noisy. A gap is at Γ. It passes over one filled level for every 20 anions, and up to as many empty ones that are spread over fewer than ten atoms. The optical permittivity is from r²SCAN in VASP.", "check_against_measurements": {"summary": "Barriers for holes were compared with 18 photoemission values from three groups, mostly of simple oxides on GaN. A change of insulator within one group's values was 0.63 eV off, against 1.03 eV for predicting no change, but among the metal oxides alone it was hardly better than predicting no change. Barriers for electrons failed the same check (1.6 eV off, no better than no change), and oxynitrides, the interface's own dipole and the other properties are unchecked.", "properties": {"barrier for holes": {"bar": "missed, with an error in a change of 0.63 eV, where 0.5 was allowed and predicting no change gives 1.03", "least_change_taken_as_resolved": "0.65 eV"}}, "failed": {"barrier for electrons": "an error in a change of 1.63 eV, against a bar of 0.50 and 1.60 for predicting no change"}}, "known_limit": "Against 12 measured cases on GaN and SiC, ten of this method's conduction edges were within about 0.8 eV, as often high as low. MgO's was about 3 eV too low, and that of an oxide of Al and Ti 1.5 eV too high. So a change in the barrier for electrons between insulators was no better than predicting none.", "caveats": ["By our own rule, a cell is partly crystallised if its cations' strongest Bragg peak is over half a perfect crystal's. Glassy ones have 0.15 to 0.4 of it, and some lie between.", "The hybrid's gaps of these glasses can miss those of real films by about 2 eV either way. Silica's is 9.9 eV against a measured 8.9 (Afanas'ev and Stesmans, 2000), and MgO's barriers on GaN are 2.3 eV for holes and 0.1 for electrons, against a measured 1.2 and 2.8 (Supardan and colleagues, 2019)."], "quench_ps": 13.8, "partly_crystallised": false, "density_g_cm3": 8.767, "optical_permittivity_zz": 4.147, "gap_ev": {"r2scan": 4.415, "hse06": 5.508, "dielectric_dependent_pbe0": 6.188, "dielectric_dependent_pbe0_with_vibrations": 5.973}, "cations": {"Hf": {"anions_around": 6.562, "median_bond_angstrom": 2.102}, "La": {"anions_around": 7.75, "median_bond_angstrom": 2.48}}, "largest_force_left_ev_angstrom": 0.039, "structure_from_learned_potential": {"lattice_angstrom": [[11.188, 0.0, 0.0], [0.0, 11.188, 0.0], [0.0, 0.0, 11.188]], "sites_fractional": [["O", 0.4635, 0.0075, 0.8959], ["La", 0.5843, 0.8872, 0.0959], ["O", 0.1423, 0.5525, 0.3804], ["O", 0.0381, 0.3747, 0.5643], ["Hf", 0.3337, 0.5795, 0.3108], ["Hf", 0.9152, 0.8908, 0.3517], ["Hf", 0.7998, 0.3626, 0.2128], ["Hf", 0.7044, 0.0883, 0.4259], ["Hf", 0.1354, 0.5291, 0.5751], ["Hf", 0.8634, 0.4254, 0.5232], ["O", 0.524, 0.6864, 0.9744], ["O", 0.2321, 0.262, 0.7266], ["O", 0.3809, 0.4954, 0.9851], ["O", 0.7695, 0.7219, 0.6935], ["O", 0.1354, 0.0187, 0.2554], ["O", 0.3666, 0.8881, 0.5743], ["O", 0.7377, 0.7413, 0.1447], ["Hf", 0.953, 0.7351, 0.6761], ["O", 0.1839, 0.2364, 0.1602], ["O", 0.0147, 0.5002, 0.1517], ["O", 0.528, 0.6038, 0.7238], ["O", 0.1865, 0.3727, 0.9538], ["O", 0.582, 0.8559, 0.7306], ["Hf", 0.1563, 0.231, 0.5639], ["O", 0.0345, 0.9124, 0.7216], ["O", 0.9819, 0.7267, 0.8534], ["O", 0.8783, 0.9347, 0.182], ["O", 0.3415, 0.9738, 0.3345], ["O", 0.707, 0.2251, 0.2791], ["O", 0.129, 0.2446, 0.3825], ["O", 0.1412, 0.1244, 0.9262], ["O", 0.2703, 0.3991, 0.542], ["Hf", 0.5764, 0.4954, 0.0468], ["Hf", 0.084, 0.3662, 0.255], ["Hf", 0.1956, 0.8937, 0.6153], ["O", 0.1786, 0.5185, 0.7455], ["O", 0.7265, 0.5329, 0.455], ["O", 0.5741, 0.2068, 0.4843], ["O", 0.22, 0.6773, 0.1785], ["Hf", 0.942, 0.0402, 0.6038], ["O", 0.3827, 0.8418, 0.1102], ["Hf", 0.0364, 0.6471, 0.2562], ["O", 0.1893, 0.9335, 0.0445], ["O", 0.8998, 0.0599, 0.422], ["O", 0.4062, 0.2639, 0.3021], ["O", 0.5062, 0.3379, 0.11], ["O", 0.0121, 0.1795, 0.6895], ["Hf", 0.6974, 0.6689, 0.3034], ["Hf", 0.2623, 0.1378, 0.3078], ["O", 0.7241, 0.2231, 0.8145], ["La", 0.0711, 0.5551, 0.9496], ["Hf", 0.8658, 0.8165, 0.039], ["Hf", 0.7711, 0.3948, 0.865], ["O", 0.6834, 0.5136, 0.2075], ["O", 0.9481, 0.2725, 0.1694], ["Hf", 0.236, 0.8631, 0.2335], ["Hf", 0.4754, 0.875, 0.4056], ["O", 0.451, 0.5844, 0.1774], ["Hf", 0.7028, 0.8563, 0.5822], ["O", 0.7361, 0.8977, 0.401], ["O", 0.2536, 0.4411, 0.2138], ["Hf", 0.559, 0.1914, 0.9024], ["La", 0.3662, 0.4265, 0.7822], ["O", 0.5691, 0.378, 0.8855], ["O", 0.3722, 0.111, 0.135], ["O", 0.8778, 0.7034, 0.3318], ["Hf", 0.543, 0.1796, 0.2033], ["Hf", 0.4602, 0.9767, 0.7069], ["O", 0.5235, 0.1476, 0.7233], ["O", 0.7955, 0.2552, 0.5235], ["Hf", 0.4225, 0.315, 0.475], ["O", 0.9536, 0.5751, 0.5964], ["O", 0.0825, 0.8113, 0.3289], ["Hf", 0.3527, 0.678, 0.0409], ["Hf", 0.3202, 0.3379, 0.0792], ["O", 0.5721, 0.0289, 0.2998], ["Hf", 0.0945, 0.2667, 0.8354], ["Hf", 0.5826, 0.5524, 0.5628], ["Hf", 0.1111, 0.8644, 0.8918], ["O", 0.6135, 0.1114, 0.0531], ["O", 0.2188, 0.7156, 0.9248], ["O", 0.7433, 0.3651, 0.0424], ["O", 0.9509, 0.3824, 0.8656], ["Hf", 0.3099, 0.0568, 0.9739], ["O", 0.7405, 0.4258, 0.6759], ["O", 0.9154, 0.4182, 0.3486], ["Hf", 0.6588, 0.2564, 0.6428], ["O", 0.1205, 0.0358, 0.5365], ["O", 0.5182, 0.38, 0.6206], ["O", 0.56, 0.7824, 0.2784], ["O", 0.2637, 0.9401, 0.7822], ["Hf", 0.6402, 0.705, 0.8327], ["O", 0.5934, 0.7282, 0.4988], ["O", 0.7591, 0.0409, 0.6138], ["O", 0.7222, 0.8348, 0.9308], ["O", 0.8999, 0.8566, 0.5496], ["O", 0.457, 0.5074, 0.4324], ["O", 0.3779, 0.2284, 0.929], ["O", 0.3167, 0.1696, 0.4942], ["La", 0.0156, 0.0876, 0.1051], ["O", 0.0046, 0.7202, 0.09], ["O", 0.1314, 0.7261, 0.6035], ["O", 0.5647, 0.9761, 0.5336], ["O", 0.7179, 0.5623, 0.9172], ["O", 0.3347, 0.7517, 0.3654], ["O", 0.9639, 0.9449, 0.9581]]}, "structure_after_r2scan": {"lattice_angstrom": [[11.152, 0.071, 0.011], [0.071, 11.179, -0.013], [0.011, -0.013, 11.223]], "sites_fractional": [["O", 0.4622, 0.0065, 0.8953], ["La", 0.5827, 0.8876, 0.0985], ["O", 0.1436, 0.5541, 0.3813], ["O", 0.0383, 0.3751, 0.5651], ["Hf", 0.334, 0.5785, 0.3107], ["Hf", 0.9137, 0.8895, 0.3519], ["Hf", 0.7997, 0.3624, 0.2126], ["Hf", 0.7029, 0.0877, 0.423], ["Hf", 0.1346, 0.5296, 0.5742], ["Hf", 0.8641, 0.4254, 0.523], ["O", 0.5235, 0.6863, 0.975], ["O", 0.2324, 0.261, 0.7257], ["O", 0.3796, 0.4965, 0.984], ["O", 0.7693, 0.7236, 0.6951], ["O", 0.1382, 0.0207, 0.2558], ["O", 0.3657, 0.8851, 0.5751], ["O", 0.7392, 0.7426, 0.1467], ["Hf", 0.9519, 0.736, 0.6758], ["O", 0.1871, 0.2358, 0.1584], ["O", 0.0159, 0.5006, 0.1525], ["O", 0.5277, 0.6049, 0.7241], ["O", 0.1863, 0.3736, 0.9508], ["O", 0.5805, 0.857, 0.7315], ["Hf", 0.1564, 0.2302, 0.5638], ["O", 0.0325, 0.9131, 0.7205], ["O", 0.9808, 0.7284, 0.853], ["O", 0.8776, 0.9355, 0.1828], ["O", 0.3435, 0.9729, 0.3347], ["O", 0.7066, 0.2267, 0.2788], ["O", 0.1318, 0.2467, 0.3826], ["O", 0.1408, 0.1241, 0.926], ["O", 0.2708, 0.3994, 0.5432], ["Hf", 0.5772, 0.4951, 0.047], ["Hf", 0.084, 0.3642, 0.2537], ["Hf", 0.1946, 0.8922, 0.6149], ["O", 0.1785, 0.5209, 0.7443], ["O", 0.7266, 0.5338, 0.455], ["O", 0.5759, 0.2067, 0.4854], ["O", 0.2207, 0.6773, 0.1792], ["Hf", 0.9401, 0.0414, 0.6034], ["O", 0.3807, 0.8419, 0.1098], ["Hf", 0.0385, 0.6477, 0.2556], ["O", 0.1875, 0.9345, 0.0444], ["O", 0.898, 0.0586, 0.4215], ["O", 0.4086, 0.2629, 0.3036], ["O", 0.5058, 0.3383, 0.1092], ["O", 0.0121, 0.1793, 0.6894], ["Hf", 0.6984, 0.6688, 0.3034], ["Hf", 0.2657, 0.1376, 0.3081], ["O", 0.7259, 0.2225, 0.8154], ["La", 0.0688, 0.5556, 0.9485], ["Hf", 0.8658, 0.8178, 0.039], ["Hf", 0.7708, 0.3945, 0.864], ["O", 0.6844, 0.5146, 0.207], ["O", 0.9489, 0.2731, 0.1665], ["Hf", 0.237, 0.8643, 0.2343], ["Hf", 0.4742, 0.8717, 0.4087], ["O", 0.4509, 0.5835, 0.1771], ["Hf", 0.7011, 0.8573, 0.583], ["O", 0.7341, 0.8954, 0.402], ["O", 0.2536, 0.4411, 0.2137], ["Hf", 0.5599, 0.1905, 0.9014], ["La", 0.3653, 0.4273, 0.7806], ["O", 0.5696, 0.3773, 0.8859], ["O", 0.3765, 0.1058, 0.1373], ["O", 0.8791, 0.7022, 0.3323], ["Hf", 0.5444, 0.1802, 0.2014], ["Hf", 0.4579, 0.9776, 0.7064], ["O", 0.5247, 0.1467, 0.724], ["O", 0.7983, 0.2555, 0.5233], ["Hf", 0.4233, 0.3146, 0.4761], ["O", 0.9523, 0.5762, 0.596], ["O", 0.082, 0.8127, 0.3271], ["Hf", 0.3522, 0.6782, 0.0412], ["Hf", 0.3193, 0.3416, 0.0766], ["O", 0.5744, 0.0298, 0.2982], ["Hf", 0.095, 0.2656, 0.8348], ["Hf", 0.5826, 0.5513, 0.5641], ["Hf", 0.1114, 0.8656, 0.8912], ["O", 0.6155, 0.1107, 0.0515], ["O", 0.218, 0.7157, 0.9262], ["O", 0.7432, 0.3668, 0.042], ["O", 0.9508, 0.3842, 0.8644], ["Hf", 0.311, 0.0568, 0.9774], ["O", 0.7402, 0.4253, 0.6754], ["O", 0.9151, 0.4159, 0.3481], ["Hf", 0.6623, 0.2533, 0.643], ["O", 0.1198, 0.0357, 0.5359], ["O", 0.5191, 0.3791, 0.6212], ["O", 0.5585, 0.7802, 0.2798], ["O", 0.2616, 0.938, 0.7806], ["Hf", 0.639, 0.7062, 0.8335], ["O", 0.5921, 0.7286, 0.5022], ["O", 0.7562, 0.0442, 0.6132], ["O", 0.7201, 0.835, 0.9328], ["O", 0.8985, 0.8577, 0.5501], ["O", 0.4567, 0.5071, 0.4335], ["O", 0.3782, 0.2274, 0.9319], ["O", 0.3186, 0.1688, 0.495], ["La", 0.0165, 0.0859, 0.105], ["O", 0.0044, 0.7201, 0.0893], ["O", 0.131, 0.7256, 0.602], ["O", 0.5617, 0.976, 0.5341], ["O", 0.7184, 0.5626, 0.9156], ["O", 0.3339, 0.7506, 0.3659], ["O", 0.9626, 0.946, 0.9576]]}, "run_times": ["r²SCAN and HSE06 on the channel's crystal in our DFT code (4 atoms): 11 s on 16 vCPUs (Intel Xeon).", "melt, quench and vibrations of the glass with PET-MAD, 6 runs (106 atoms): 1,339 to 1,938 s each on 4 vCPUs (AMD EPYC).", "r²SCAN relaxation of the glass in our DFT code, 6 runs (106 atoms): 173 to 441 s each on 16 vCPUs (AMD EPYC, Intel Xeon).", "levels of the glass in our DFT code, once with HSE06 and twice with dielectric-dependent PBE0, 6 runs (106 atoms): 516 to 2,639 s each on 16 vCPUs (AMD EPYC, Intel Xeon).", "melt and quench of the insulator on the channel with PET-MAD, 10 runs (283 atoms): 720 to 1,614 s each on 16 vCPUs (AMD EPYC, Intel Xeon).", "r²SCAN relaxation of the stack in our DFT code, 10 runs (373 atoms): 406 to 977 s each on 16 vCPUs (AMD EPYC, Intel Xeon)."]}